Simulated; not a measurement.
{"formula": "CaRe2O8", "space_group": "P-3m1", "property": "relaxed structure and formation energy", "method": {"name": "r²SCAN+rVV10", "program": "our DFT code", "known_error": "On layered crystals in our tests, it missed measured formation enthalpies by 0.08 eV per atom and volumes by 1.9% on average. Its competing phases and elements may have used any of our builds. Put on one zero, their energies agreed within 0.13 meV per atom in nine of ten, but about one magnetic run in fifty ended in another state."}, "notes": ["The values with spin–orbit coupling rest on a further run, with no atom moved. All the others leave it out. In our tests on six compounds, our DFT code and VASP differed by 0.01 eV per atom on average in the coupling's effect on the formation energy.", "The hull is built from a list of measured and predicted phases of these elements, in the same method. Most of those were relaxed by a learned potential and then loosely by DFT, which in a few left the potential's cell as it was.", "In our tests the cohesive energies of 22 transition metals missed by 0.4 eV per atom on average, and a compound carries its elements' errors in proportion.", "A label such as O1 counts that element's sites, in the structure's order.", "The formation energy is relative to fcc Ca, hcp Re and O₂ molecules.", "The gap in r²SCAN+rVV10 is typically 20 to 30% too narrow, by our tests."], "caution": "Some of these results are doubtful; see the notes after them.", "structure": {"cell": {"a": 6.332, "c": 4.891}, "sites": [["Ca", "1a", 0, 0, 0], ["Re", "2d", "1/3", "2/3", 0.3481], ["O", "2d", "1/3", "2/3", 0.6976], ["O", "6i", 0.1827, 0.8173, 0.2418]], "relaxed_in": "r²SCAN+rVV10", "before_relaxation": {"source": "a calculated one, made by putting other elements into a structure from the Materials Project or the Crystallography Open Database and relaxing it with the learned potential PET-OMat", "space_group": "P-3m1", "cell": {"a": 6.251, "c": 6.74}, "sites": [["Ca", "1a", 0, 0, 0], ["Re", "2d", "1/3", "2/3", 0.2798], ["O", "2d", "1/3", "2/3", 0.537], ["O", "6i", 0.1804, 0.8196, 0.193]]}}, "values": {"formation_energy_eV_per_atom": -2.161, "energy_above_hull_meV_per_atom": 0, "cohesive_energy_eV_per_atom": 5.89, "band_gap_eV": 4.38, "gap_is_direct": false, "least_direct_gap_eV": 4.43, "density_g_per_cm3": 5.29, "volume_Å3_per_atom": 15.44, "magnetic_order": "none", "formation_energy_with_spin_orbit_eV_per_atom": -2.149, "band_gap_with_spin_orbit_eV": 4.36, "least_direct_gap_with_spin_orbit_eV": 4.4, "dimensions_of_bonding": 2, "is_polar": false, "nearest_neighbours_Å": {"Re–O": 1.71, "Ca–O": 2.33}, "neighbours": {"Ca": "6 O at 2.33 Å [CaO₆ octahedron, angles 84 to 96°]", "Re": "4 O (1 at 1.71 and 3 at 1.73 Å) [ReO₄ tetrahedron]", "O1": "1 Re at 1.71 Å", "O2": "1 Re at 1.73 Å and 1 Ca at 2.33 Å"}, "shortest_distances_of_other_pairs_Å": {"Re–Re": 3.95}, "lowest_mixture_of_other_formulas": [{"formula": "ReO3", "space_group": "Im-3", "share_of_atoms": 0.416, "formation_energy_eV_per_atom": -1.776, "structure_is_from": "the Materials Project"}, {"formula": "CaRe2O10", "space_group": "Cc", "share_of_atoms": 0.338, "formation_energy_eV_per_atom": -1.82, "structure_is_from": "the Materials Project"}, {"formula": "Ca5Re2O12", "space_group": "R-3c", "share_of_atoms": 0.247, "formation_energy_eV_per_atom": -2.742, "structure_is_from": "the Materials Project"}], "energy_above_that_mixture_meV_per_atom": -132}, "measured": ["Measured on Ca(ReO4)2 (phase not stated): density 4.94 g/cm³."], "notes_on_the_results": {"notes": ["DFT reaches this structure both by itself and after a learned potential has taken the relaxation's first steps. No distortion of lower symmetry was looked for, except any that an order of spins or orbitals brings, so the crystal may be unstable against one.", "The crystal's relaxation moved far from the starting structure.", "Through its 6 O, Ca shares corners with 6 Re. Through its 4 O, Re shares corners with 3 Ca.", "The strongest bonds, judged by their lengths, form layers, and the shortest contact between those is O–O at 3.13 Å.", "No moments survive from a start with parallel spins.", "The band gap is indirect, from a point near k = (0, 0.31, 0.42) to A. The least direct gap lies at A. Here k is in the reciprocal axes of the conventional cell."]}, "run_times": {"relaxation_and_ground_state": ["Our DFT code, r²SCAN+rVV10 single point, 3 runs (11 atoms): from 4 s (48 k-points) to 7 s (4×4×4 k-mesh, spin-polarised) on 4 vCPUs (AMD EPYC), summing to 18 s.", "Our DFT code, r²SCAN+rVV10 relaxation (11 atoms, 80 k-points, 8 steps): 4 s on one H100 GPU.", "Our DFT code, r²SCAN+rVV10 relaxation, 3 runs (11 atoms): from 5 s (48 k-points, 4 steps) to 8 s (80 k-points, 2 steps) on 4 vCPUs, summing to 19 s.", "Our DFT code, r²SCAN+rVV10 relaxation (11 atoms, 36 k-points, 11 steps): 10 s on 16 vCPUs (AMD EPYC).", "Our DFT code, r²SCAN+rVV10 single point with band energies, 3 runs (11 atoms, 80 k-points): from 8 s (bands at 29 k-points) to 9 s (bands at 12 k-points) on 4 vCPUs, summing to 26 s.", "Our DFT code, r²SCAN+rVV10+SOC single point with band energies (11 atoms, 48 k-points, bands at 10 k-points): 9 s on 4 vCPUs (AMD EPYC).", "Together these used 7.5 vCPU-minutes and 4 s of an H100."]}}